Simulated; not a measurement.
{"fragment": "CH2", "formula": "CH2", "covered_by": "CH2CHCH2*, 3 in the cell, or 2.9 a nm²", "face": "Ru(0001)", "about": "Part of a network of reactions for the thermal atomic layer deposition of Ru on itself. The slab was cut from the crystal at rev-vdW-DF2's lattice (a = 2.711, c = 4.276 Å), and is 6.4 Å thick, with its lowest 50% of atoms held. In rev-vdW-DF2's tests of this slab with Cl, CO and an adatom, a finer k-mesh than the energies' moved an energy of adsorption by up to 0.01 eV (0.5%), a wider cell (where the site was the same) by 0.01 eV (0.6%), and more held layers by 0.07 eV (3.3%), where the percentages are of those energies' mean size.", "method": "Plane-wave PAW DFT in our DFT code. rev-vdW-DF2 made the structures and vibrations, from starts that learned potentials proposed, and r²SCAN+rVV10, optB88-vdW and RPBE are single points on those structures. optB88-vdW is close kin to rev-vdW-DF2, so their agreement shows little. RPBE has no dispersion, so it binds large fragments too weakly, to the slab and to each other. A star marks what is adsorbed. Energies are electronic, with no zero-point energy unless they say so. PET-MAD ran with D3 dispersion. The slab is Ru64, with its lowest 32 atoms held, in a cell of 1.02 nm² by 22.5 Å, with a dipole correction. Its k-mesh is 2×2 shifted for structures and 3×3 shifted for energies, which are extrapolated from a Gaussian smearing of 0.2 eV. Each energy had a search for lower electronic states. rev-vdW-DF2's also tested for a magnet, and the other methods have spin only where it found one. In a bond or a structure the slab's atoms are marked (s) and the layer's (l), and z is from the slab's highest atom under the layer alone. Atoms count as bonded within 1.22 times the sum of their covalent radii plus 0.1 Å, and hollows of different stacking aren't told apart. Wavenumbers are with the slab held still, so by the reduced mass the stretch of a bond to one of its atoms is too low, by up to about half where that atom is much the lighter. The layer is held still too, so the stretch of a heavy atom's bond to one of its light atoms can be several times too low. The layer's copies are spectators, and whatever the equation names is added to them. Every structure has that same count, which stay whole on the slab but are arranged anew, and its energy is taken against the layer alone, as its own search arranged it, which needn't be the lowest way. What is added can squeeze the spectators into the rest of a small cell, which can cost more than on a wide face at this coverage. Only a metal atom that is added, bare or in a complex, may bond to spectators, and not if one of its ligands is their like. Any other bond to one counts as another species, and so as another step. Whether such a layer would form, or last at a process's temperature, isn't tested here.", "the_layer_alone_in_rev-vdW-DF2": {"copies_by_their_bonds": {"C to 1 Ru (×3)": 2, "C to 1 Ru; C to 2 Ru (×2)": 1}}, "known_errors": ["Against 9 binding energies of H, O and small molecules on Ru, Rh and Ir, derived from measurements, the mean absolute error was 0.33 eV (29% of the mean size) in rev-vdW-DF2, 0.49 (43%) in r²SCAN+rVV10, 0.33 (29%) in optB88-vdW and 0.29 (25%) in RPBE. In rev-vdW-DF2, all of them were too strong. RPBE's error is mostly that of NH₃ and two alkanes, which it binds too weakly or not at all. In rev-vdW-DF2, 7 differences between them of over 0.2 eV (0.61 on average) were 25% off, and 100% had the right sign. So rev-vdW-DF2 missed our pass mark (0.2 eV and 25%, with differences under 50% off and 85% right in sign). Trends between faces are barely tested. No measured case had a halogen, a precursor or a large ligand, or was on Mo or a compound.", "That check is of clean faces. Among spectators only two values were checked, water's binding among O on Ru and CO's barrier to burning among O on Rh (with 0.44 of a layer, against the measured 0.5), and the mean absolute error was 0.18 eV (20% of the mean size) in rev-vdW-DF2, 0.33 (37%) in r²SCAN+rVV10, 0.18 (21%) in optB88-vdW and 0.27 (30%) in RPBE. These are too few for a pass.", "A lower arrangement may exist. A fragment that is no step's reactant has seldom had such a start.", "Of 161 random states and tops on covered faces, a search twice as long from another seed found one lower by over 0.1 eV for 29 (18%), by 1.12 eV at most, and only a higher one for 25. It found one for 1 of the 2 that had none.", "In 14 random cases with no spin in the narrower cells, VASP's r²SCAN+rVV10 gave the saddles' heights over their two ends within 0.008 eV of this program's on average (1.0% of their mean size), and 0.04 eV at worst."], "search": "The learned potential PET-MAD relaxed 72 starts, and then 32 changes to the lowest. Some were set aside, as a spectator broke up (17 starts). Another learned potential relaxed the lowest again. DFT relaxed 4 of the proposed structures.", "reaction": "CH4(g) → CH2* + H2(g)", "its_energy_eV": {"covered": {"rev-vdW-DF2": 0.49, "r²SCAN+rVV10": 0.45, "optB88-vdW": 0.62, "RPBE": 1.23, "range": "0.78 eV, 112% of their mean size (0.17 eV without RPBE)", "signs": "agree"}, "clean": {"rev-vdW-DF2": 0.4, "r²SCAN+rVV10": 0.37, "optB88-vdW": 0.51, "RPBE": 0.94}}, "rise_from_the_clean_face_eV": {"rev-vdW-DF2": 0.08, "r²SCAN+rVV10": 0.08, "optB88-vdW": 0.12, "RPBE": 0.29, "range": "0.21 eV, 147% of their mean size (0.04 eV without RPBE)", "signs": "agree"}, "in_rev-vdW-DF2": {"bonded": "C to 3 Ru; H to 1 Ru", "bonded_on_the_clean_face": "C to 3 Ru; H to 1 Ru", "bonds_to_the_slab_Å": {"C1–Ru(s)": [2.06, 2.08, 2.2], "H2–Ru(s)": [1.84]}, "own_bonds_Å": {"C1–H2": 1.2, "C1–H3": 1.11}, "bader_charge_e": -0.5, "bader_charges_e": {"C1": -0.51, "H2": -0.04, "H3": 0.04}, "work_function_eV": {"the_layer_alone": 3.92, "with_it": 3.84}, "wavenumbers_cm-1": "296 375 414 515 644 680 1514 1995 2921", "to_the_nearest_spectators_Å": ["H2–H(l) 2.27", "H2–H(l) 2.41", "H3–H(l) 2.94"], "structure_Å": "C1 0.00 0.00 1.38; H2 -1.02 -0.54 1.71; H3 0.40 0.21 2.39; Ru(s) -1.46 -0.81 -0.06; Ru(s) 1.25 -0.86 -0.01; Ru(s) -0.08 1.55 0.00; H(l) -2.01 1.31 2.61; H(l) -2.62 -2.16 2.51; H(l) 3.16 1.23 2.22"}, "run_times": ["a search for a fragment's layers with the learned potential PET-MAD (136 atoms): 3,846 s on 16 vCPUs (AMD EPYC).", "anneals by molecular dynamics, and relaxations with a learned potential, and not DFT (88 atoms): 125 s on one shared H100.", "relaxations with a learned potential, and not DFT, 2 runs (88 to 91 atoms): 1 to 2 s each on one shared H100.", "rev-vdW-DF2 relaxation of a slab in our DFT code, 8 runs (88 to 91 atoms): 64 to 494 s each on 16 vCPUs (AMD EPYC, Intel Xeon).", "rev-vdW-DF2 single point on a slab in our DFT code, with a search for lower electronic states, 4 runs (88 to 91 atoms): 33 to 490 s each on 16 vCPUs (AMD EPYC).", "a search for a fragment's poses with the learned potential PET-MAD (67 atoms): 78 s on 16 vCPUs (AMD EPYC).", "a search for a fragment's poses among spectators with the learned potential PET-MAD (91 atoms): 264 s on 16 vCPUs (AMD EPYC).", "r²SCAN+rVV10 single point on a slab in our DFT code, with a search for lower electronic states, 2 runs (88 to 91 atoms): 179 to 416 s each on 16 vCPUs (Intel Xeon).", "optB88-vdW single point on a slab in our DFT code, with a search for lower electronic states, 2 runs (88 to 91 atoms): 54 to 106 s each on 16 vCPUs (AMD EPYC, Intel Xeon).", "RPBE single point on a slab in our DFT code, with a search for lower electronic states, 2 runs (88 to 91 atoms): 49 to 78 s each on 16 vCPUs (Intel Xeon).", "rev-vdW-DF2 force constants of an adsorbate by finite differences in our DFT code (91 atoms): 227 s on 16 vCPUs (AMD EPYC)."]}